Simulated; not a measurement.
{"formula": "C13H12ClNO2", "space_group": "P-1", "property": "electric field gradients and quadrupole couplings", "method": {"name": "r²SCAN+rVV10", "program": "dft", "known_error": "In our tests on 74 crystals, 83 quadrupole couplings of various elements lay typically 10% from the measured ones, and within 25% four times in five, though small ones can be far off."}, "notes": ["The gradients are for atoms at rest. Vzz is the tensor's principal value of largest size. A coupling is the size of eQVzz/h, for the isotope's tabulated quadrupole moment Q (Stone, IAEA, INDC(NDS)-0833, 2021). A site's number counts its element's sites in the structure's order.", "Our tests had no ²H, and no ¹⁴N in a molecule. Where water or a CH₃, NH₃ or NH₄ group turns, a measured coupling is an average, and can be far smaller.", "The remaining notes are on the crystal's structure and ground state.", "In a crystal of molecules, the gap in r²SCAN+rVV10 was typically 35 to 45% narrower than by G₀W₀ in our tests."], "caution": "Some of these results are doubtful; see the notes after them.", "structure": {"cell": {"a": 5.925, "b": 7.167, "c": 13.072, "alpha": 96.8, "beta": 90.3, "gamma": 95.97}, "sites": [["C", "2i", 0.0217, 0.3499, 0.2151], ["C", "2i", 0.0828, 0.295, 0.0321], ["C", "2i", 0.0878, 0.8652, 0.1609], ["C", "2i", 0.1099, 0.4077, 0.3222], ["C", "2i", 0.1378, 0.2232, 0.8484], ["C", "2i", 0.1451, 0.791, 0.9793], ["C", "2i", 0.1612, 0.3672, 0.1322], ["C", "2i", 0.2038, 0.7324, 0.8067], ["C", "2i", 0.2202, 0.3007, 0.9444], ["C", "2i", 0.227, 0.8726, 0.0776], ["C", "2i", 0.2461, 0.8697, 0.4472], ["C", "2i", 0.2795, 0.2296, 0.7542], ["C", "2i", 0.2967, 0.6668, 0.4338], ["H", "2i", 0.0645, 0.8776, 0.4382], ["H", "2i", 0.15, 0.9307, 0.2362], ["H", "2i", 0.2282, 0.3363, 0.708], ["H", "2i", 0.2121, 0.5869, 0.4909], ["H", "2i", 0.2564, 0.0945, 0.7051], ["H", "2i", 0.2968, 0.9343, 0.5247], ["H", "2i", 0.3348, 0.4307, 0.1445], ["H", "2i", 0.3362, 0.9514, 0.3918], ["H", "2i", 0.3947, 0.3641, 0.9544], ["H", "2i", 0.3974, 0.9453, 0.0849], ["H", "2i", 0.4596, 0.2638, 0.7734], ["H", "2i", 0.4785, 0.6521, 0.4361], ["O", "2i", 0.0929, 0.3058, 0.39], ["O", "2i", 0.2109, 0.5844, 0.332], ["N", "2i", 0.2857, 0.7977, 0.8974], ["Cl", "2i", 0.3973, 0.7377, 0.7058]], "relaxed_in": "r²SCAN+rVV10", "starting_structure": "a measured one from the Crystallography Open Database"}, "values": {"sites": {"C1": {"Vzz_1e21_V_per_m2": 1.42, "asymmetry": 0.92}, "C2": {"Vzz_1e21_V_per_m2": 2.74, "asymmetry": 0.1}, "C3": {"Vzz_1e21_V_per_m2": 3.18, "asymmetry": 0.2}, "C4": {"Vzz_1e21_V_per_m2": 3.14, "asymmetry": 0.99}, "C5": {"Vzz_1e21_V_per_m2": 3.14, "asymmetry": 0.26}, "C6": {"Vzz_1e21_V_per_m2": -2.52, "asymmetry": 0.82}, "C7": {"Vzz_1e21_V_per_m2": 3.62, "asymmetry": 0.03}, "C8": {"Vzz_1e21_V_per_m2": -2.73, "asymmetry": 0.58}, "C9": {"Vzz_1e21_V_per_m2": 2.37, "asymmetry": 0.36}, "C10": {"Vzz_1e21_V_per_m2": 3.1, "asymmetry": 0.25}, "C11": {"Vzz_1e21_V_per_m2": 0.76, "asymmetry": 0.24}, "C12": {"Vzz_1e21_V_per_m2": 0.71, "asymmetry": 0.48}, "C13": {"Vzz_1e21_V_per_m2": 5.21, "asymmetry": 0.18}, "H1": {"Vzz_1e21_V_per_m2": 2.83, "asymmetry": 0.03, "isotope": "2H", "quadrupole_coupling_size_MHz": 0.196, "highest_NQR_line_MHz": 0.148}, "H2": {"Vzz_1e21_V_per_m2": 2.85, "asymmetry": 0.06, "isotope": "2H", "quadrupole_coupling_size_MHz": 0.197, "highest_NQR_line_MHz": 0.151}, "H3": {"Vzz_1e21_V_per_m2": 2.79, "asymmetry": 0.03, "isotope": "2H", "quadrupole_coupling_size_MHz": 0.193, "highest_NQR_line_MHz": 0.146}, "H4": {"Vzz_1e21_V_per_m2": 2.7, "asymmetry": 0.08, "isotope": "2H", "quadrupole_coupling_size_MHz": 0.187, "highest_NQR_line_MHz": 0.144}, "H5": {"Vzz_1e21_V_per_m2": 2.78, "asymmetry": 0.04, "isotope": "2H", "quadrupole_coupling_size_MHz": 0.192, "highest_NQR_line_MHz": 0.146}, "H6": {"Vzz_1e21_V_per_m2": 2.85, "asymmetry": 0.03, "isotope": "2H", "quadrupole_coupling_size_MHz": 0.197, "highest_NQR_line_MHz": 0.149}, "H7": {"Vzz_1e21_V_per_m2": 2.85, "asymmetry": 0.06, "isotope": "2H", "quadrupole_coupling_size_MHz": 0.197, "highest_NQR_line_MHz": 0.151}, "H8": {"Vzz_1e21_V_per_m2": 2.82, "asymmetry": 0.01, "isotope": "2H", "quadrupole_coupling_size_MHz": 0.195, "highest_NQR_line_MHz": 0.147}, "H9": {"Vzz_1e21_V_per_m2": 2.88, "asymmetry": 0.08, "isotope": "2H", "quadrupole_coupling_size_MHz": 0.199, "highest_NQR_line_MHz": 0.153}, "H10": {"Vzz_1e21_V_per_m2": 2.74, "asymmetry": 0.06, "isotope": "2H", "quadrupole_coupling_size_MHz": 0.189, "highest_NQR_line_MHz": 0.145}, "H11": {"Vzz_1e21_V_per_m2": 2.78, "asymmetry": 0.04, "isotope": "2H", "quadrupole_coupling_size_MHz": 0.192, "highest_NQR_line_MHz": 0.146}, "H12": {"Vzz_1e21_V_per_m2": 2.69, "asymmetry": 0.07, "isotope": "2H", "quadrupole_coupling_size_MHz": 0.186, "highest_NQR_line_MHz": 0.143}, "O1": {"Vzz_1e21_V_per_m2": -14.5, "asymmetry": 0.06, "isotope": "17O", "quadrupole_coupling_size_MHz": 8.97, "highest_NQR_line_MHz": 2.69}, "O2": {"Vzz_1e21_V_per_m2": 15.1, "asymmetry": 0.3, "isotope": "17O", "quadrupole_coupling_size_MHz": 9.32, "highest_NQR_line_MHz": 2.75}, "N": {"Vzz_1e21_V_per_m2": -9.11, "asymmetry": 0.12, "isotope": "14N", "quadrupole_coupling_size_MHz": 4.5, "highest_NQR_line_MHz": 3.52}, "Cl": {"Vzz_1e21_V_per_m2": 34.1, "asymmetry": 0.18, "Vzz_axis": "towards a neighbouring C", "isotope": "35Cl", "quadrupole_coupling_size_MHz": 67.3, "highest_NQR_line_MHz": 33.8}}}, "ground_state": {"method": "r²SCAN+rVV10", "program": "dft", "energy_above_hull_meV_per_atom": 226, "magnetic_order": "none"}, "notes_on_the_results": {"notes": ["By Löwdin's projections, Cl's p orbital along the axis of Vzz holds 1.28 electrons, and the two across it 1.93 each on average. These counts move charge from anions to cations, so they compare only between sites with like neighbours, and to about 0.03 electron. In our tests such counts followed large changes of a gradient, but not always those of about 10%.", "Where the asymmetry is near 1, Vzz's sign and axis say little.", "The remaining notes are on the crystal's structure and ground state.", "Its volume ends 6% smaller than in the measured structure from which it began. The calculation leaves out thermal and zero-point expansion."]}, "run_times": {"this_property": ["r²SCAN+rVV10 single point with electric field gradients (58 atoms, 80 k-points): 15 s on 16 vCPUs (AMD EPYC).", "r²SCAN+rVV10 single point (58 atoms, 80 k-points): 34 s on 16 vCPUs (Intel Xeon).", "Together these used 13 vCPU-minutes."]}}